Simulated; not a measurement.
{"formula": "Nb2O5", "space_group": "C2/c", "property": "electronic permittivity and Born charges", "method": {"name": "HSE06 perturbation theory, with the ions held, on the structure from r²SCAN", "program": "dft", "known_error": "In our tests of HSE06 on 19 crystals without moments, the electronic permittivity was typically 2% from the measured one, and at worst 35% too low."}, "notes": ["The indices and the reflectance, at normal incidence, hold well below the gap and above the vibrations, and the polarisability is by Clausius and Mossotti's relation. A single permittivity is a mean over directions, and the single index and the reflectance follow from the mean electronic permittivity. The principal indices are listed lowest first, and the birefringence is their spread.", "Tensors have x along a and y in the plane of a and b, and a Born tensor is that of the atom at its site's listed position, with a row for each direction of the field. An element's sites are numbered in the structure's order.", "The structure's stability wasn't tested in HSE06.", "The remaining notes are on the crystal's structure and ground state.", "In a wide-gap oxide of Ti, V, Nb, Ta, Mo or W, the gap in r²SCAN is typically 0 to 15% below the measured edge of absorption, by our tests."], "values": {"electronic_permittivity": 5.18, "refractive_index": 2.28, "principal_refractive_indices": [2.158, 2.252, 2.408], "birefringence": 0.25, "reflectance_below_the_gap": 0.152, "electronic_polarisability_Å3_per_formula_unit": 11.7, "electronic_permittivity_tensor": [[5.5, 0, -0.5], [0, 5.07, 0], [-0.5, 0, 4.95]], "born_charges_e": [{"site": "Nb", "mean": 7.06, "tensor": [[7.64, 0.36, -0.85], [-0.62, 6.98, -0.32], [-0.93, 0.54, 6.57]]}, {"site": "O1", "mean": -2.99, "tensor": [[-6.54, 0, 0.1], [0, -1.35, 0], [0.23, 0, -1.09]]}, {"site": "O2", "mean": -2.57, "tensor": [[-1.27, -0.7, 0.75], [-0.41, -2.84, 1.92], [0.54, 2.29, -3.62]]}, {"site": "O3", "mean": -2.99, "tensor": [[-3.1, -1.75, 0.04], [-1.51, -3.47, 1.3], [0.27, 0.84, -2.4]]}]}, "measured": ["Measured: refractive index 2.64 (B, at 632.8 nm)."], "structure": {"cell": {"a": 12.795, "b": 4.893, "c": 5.578, "beta": 104.56}, "sites": [["Nb", "8f", 0.1403, 0.2423, 0.251], ["O", "4e", 0, 0.1057, 0.25], ["O", "8f", 0.1099, 0.4453, 0.9733], ["O", "8f", 0.2055, 0.07, 0.628]], "relaxed_in": "r²SCAN", "starting_structure": "a measured one from the Crystallography Open Database"}, "ground_state": {"method": "r²SCAN", "program": "dft", "energy_above_hull_meV_per_atom": 0, "magnetic_order": "none"}, "run_times": {"this_property": ["HSE06 single point (14 atoms, 15 k-points): 16 s on 16 vCPUs (Intel Xeon).", "HSE06 DFPT permittivity and Born charges with their ground state, 2 runs (14 atoms): 3.1 min (15 k-points) and 5.2 min (60 k-points) on 16 vCPUs.", "Together these used 2.3 vCPU-hours."]}}